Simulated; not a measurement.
{"formula": "Sc2TaRu5B2", "space_group": "P4/mbm", "property": "relaxed structure and formation energy", "method": {"name": "r²SCAN", "program": "dft", "known_error": "On alloys and other crystals with few anions or none in our tests, it missed measured formation enthalpies by 0.05 eV per atom and volumes by 1.5% on average. Its competing phases and elements may have used any of our builds. Put on one zero, their energies agreed within 0.13 meV per atom in nine of ten, but about one magnetic run in fifty ended in another state."}, "notes": ["A learned potential took the relaxation's first steps, and DFT finished it. No distortion of lower symmetry was looked for, except any that an order of spins or orbitals brings, so the crystal may be unstable against one.", "The values with spin–orbit coupling rest on a further run, with no atom moved. All the others leave it out.", "The hull is built from a list of measured and predicted phases of these elements, in the same method. Most of those were relaxed by a learned potential and then loosely by DFT, which in a few left the potential's cell as it was.", "In our tests the cohesive energies of 22 transition metals missed by 0.4 eV per atom on average, and a compound carries its elements' errors in proportion.", "The states at the Fermi level are averaged over about 0.1 eV.", "A label such as Ru1 counts that element's sites, in the structure's order.", "Our list of phases has no other structure of this formula, so none was compared."], "values": {"formation_energy_eV_per_atom": -0.64, "energy_above_hull_meV_per_atom": 7, "cohesive_energy_eV_per_atom": 6.63, "band_gap_eV": 0.0, "states_at_fermi_level_per_eV_per_atom": 0.59, "unenhanced_sommerfeld_coefficient_mJ_per_K2_per_mol_of_atoms": 1.38, "density_g_per_cm3": 9.76, "volume_Å3_per_atom": 13.57, "magnetic_order": "none", "formation_energy_with_spin_orbit_eV_per_atom": -0.642, "band_gap_with_spin_orbit_eV": 0.0, "states_at_fermi_level_with_spin_orbit_per_eV_per_atom": 0.6, "dimensions_of_bonding": 3, "is_polar": false, "nearest_neighbours_Å": {"Ru–B": 2.21, "Ta–Ru": 2.64, "Sc–B": 2.73}, "neighbours": {"Sc": "3 B (1 at 2.73 and 2 at 2.83 Å), 10 Ru (2 at 2.78, 4 at 2.86 and 4 at 2.97 Å), 2 Sc at 3.05 Å and 2 Ta at 3.48 Å", "Ta": "8 Ru at 2.64 Å, 2 Ta at 3.05 Å and 4 Sc at 3.48 Å", "Ru1": "4 B at 2.22 Å, 6 Ru (4 at 2.75 and 2 at 3.05 Å) and 4 Sc at 2.78 Å", "Ru2": "2 B at 2.21 Å (88° apart), 2 Ta at 2.64 Å, 6 Ru (1 at 2.75, 1 at 2.80 and 4 at 3.05 Å) and 4 Sc (2 at 2.86 and 2 at 2.97 Å)", "B": "6 Ru (4 at 2.21 and 2 at 2.22 Å) and 3 Sc (1 at 2.73 and 2 at 2.83 Å)"}, "lowest_mixture_of_other_formulas": [{"formula": "Sc2Ru5B4", "space_group": "Pbam", "share_of_atoms": 0.55, "formation_energy_eV_per_atom": -0.683, "structure_is_from": "the Materials Project"}, {"formula": "ScTaRu2", "space_group": "Fm-3m", "share_of_atoms": 0.4, "formation_energy_eV_per_atom": -0.68, "structure_is_from": "the Materials Project"}, {"formula": "Ru", "share_of_atoms": 0.05}], "energy_above_that_mixture_meV_per_atom": 7}, "structure": {"cell": {"a": 9.43, "c": 3.053}, "sites": [["Sc", "4g", 0.1741, 0.6741, 0], ["Ta", "2a", 0, 0, 0], ["Ru", "2c", 0, 0.5, 0.5], ["Ru", "8j", 0.0727, 0.217, 0.5], ["B", "4g", 0.3787, 0.8787, 0]], "relaxed_in": "r²SCAN", "before_relaxation": {"source": "a calculated one from the Alexandria database", "space_group": "P4/mbm", "cell": {"a": 9.503, "c": 3.068}, "sites": [["Sc", "4g", 0.1744, 0.6744, 0], ["Ta", "2a", 0, 0, 0], ["Ru", "2c", 0, 0.5, 0.5], ["Ru", "8j", 0.0724, 0.2173, 0.5], ["B", "4g", 0.3787, 0.8787, 0]]}}, "notes_on_the_results": {"notes": ["The formation energy is relative to hcp Sc (ferromagnetic in r²SCAN, unlike the real metal; the moments lower that metal by about 40 meV per Sc atom), bcc Ta, hcp Ru and α-rhombohedral B.", "The relaxed crystal is itself among the listed phases, one from Alexandria.", "No lower state came from starting with parallel or opposed spins."]}, "run_times": {"relaxation_and_ground_state": ["The learned potential PET-MAD, first guess at the structure, which DFT may not use (20 atoms): 7 s on 4 vCPUs (AMD EPYC).", "r²SCAN single point, 6 runs (20 atoms): from 11 s (144 k-points, light settings) to 31 s (112 k-points, spin-polarised, light settings) on 4 vCPUs, summing to 1.9 min.", "r²SCAN single point, 6 runs: from 10 s (20 atoms, 112 k-points, spin-polarised, light settings) to 33 s (40 atoms, 72 k-points, spin-polarised, light settings) on 16 vCPUs (Intel Xeon), summing to 1.9 min.", "r²SCAN relaxation (20 atoms, 144 k-points, 5 steps): 15 s on 16 vCPUs (Intel Xeon).", "r²SCAN single point with band energies (20 atoms, 162 k-points, bands at 114 k-points): 18 s on 16 vCPUs (Intel Xeon).", "r²SCAN single point with density of states (20 atoms, 90 k-points, 720-point k-mesh for the density of states): 28 s on 16 vCPUs (Intel Xeon).", "r²SCAN+SOC single point with density of states (20 atoms, 90 k-points, 720-point k-mesh for the density of states): 43 s on 16 vCPUs (Intel Xeon).", "Together these used 66 vCPU-minutes."]}}